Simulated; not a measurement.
{"title": "A matched pair for the selective deposition of Mo: MoO₂(acac)₂, with no inhibitor, on Co(0001) and on Si₃N₄", "precursor": "MoO₂(acac)₂ [bis(acetylacetonato)dioxomolybdenum]", "co-reactant": "H₂ [hydrogen]", "series": ["Selective deposition: MoO₂(acac)₂ [bis(acetylacetonato)dioxomolybdenum], with no inhibitor, on two surfaces. The first is each member in turn, and the second is amorphous Si₃N₄ with 4.3 NH₂ and 4.3 NH per nm²"], "method": "Plane-wave PAW DFT, on periodic slabs. Learned potentials quenched any glass and proposed the poses and paths, and r²SCAN+rVV10 refined the lowest, so it gives the structures, bond lengths and charges. The other functionals' energies are single points on those structures, with hybrids only where the slab has a gap. A lower pose or path may exist, and only a few sorts of first reaction were searched.", "known_errors": "Such calculations failed our test of whether they predict a measured selectivity. A kinetic rule, which we fixed beforehand, turned their energies into a call of growth on one surface, on the other, or with no selectivity. It was right for 22 of 50 published cases (44%), where always saying “no selectivity” is right for 25. Of the 25 selective cases it got 6 and had 3 backwards, and it called 9 of the other 25 selective. Where all the functionals agreed it was right for 19 of 38. On 24 further cases it got 11, as does that same guess. This tests the slabs, the energies and that rule together, and says nothing of any one energy's accuracy. The simpler comparisons of rates that are given here weren't tested themselves, and neither they nor the methods' agreement should be read as a forecast of whether or where a film grows. Each surface is one small, ideal patch, which is taken to stay as it is. A rate is that of the most reactive site that was found, however scarce, so a face with few such sites can seem as reactive as one with many. Steps, grain boundaries, dirt, later reactions, the precursor's decomposition in the gas and the growth of nuclei are left out, so a ratio of first steps' rates isn't a film's selectivity. This method's transition states missed our check against measurements: r²SCAN+rVV10 put 18 of 19, mostly of small molecules on silicon and metals, lower against the gas than experiments do, and was off by 0.38 eV on average (76% of their mean size, or 3.7 decades in a rate at 250 °C), and rev-vdW-DF2 by 0.30 eV (59%). A second check judged r²SCAN+rVV10's mean errors by pass marks that we fixed beforehand. Its measurements are mostly of small molecules, and its desorptions mostly of weakly bound ones, near 200 K. The 55 free-energy barriers to desorption from metals were 22% off, mostly too high, which passes, but is no better than guessing one value for all (rev-vdW-DF2 was 30% off, mostly too low, and misses). Without Au and Ag r²SCAN+rVV10's error is 32%, which would miss. The 31 on bare oxides and graphite were 18% off, which passes (rev-vdW-DF2 was 29% off, and misses). The 20 prefactors of desorption were 1.5 decades off, mostly too high, which only just passes, but is no better than guessing one value for all. The 16 free-energy barriers to a first reaction on metals were 26% off, mostly too low, which misses (rev-vdW-DF2 was 26% off, mostly too low, and misses). The 14 free-energy barriers to a layer's decomposition on metals were 51% off, mostly too high, which misses, and is no better than guessing one value for all (rev-vdW-DF2 was 50% off, and misses). The worst was four times too high, in a perfect layer that left its fragments no free site, and 3 more layers gave no value. The 10 chances that a precursor reacts at a collision were 4.2 decades off, too high in 8, which misses, and is no better than guessing one value for all (rev-vdW-DF2 was 4.0 decades off, too high in 8, and misses). About half of those references are our estimates from the dose that saturates a face, whereas the calculation is for its best site. The 12 chances that H₂ or CH₄ reacts at a collision with a metal were 1.6 decades off, too high in 12, which passes (rev-vdW-DF2 was 1.0 decades off, too high in 10, and passes). The 43 full layers' densities were 27% off, which misses. On metals the outcome was right for 42 of 43 molecules that react on heating, and 18 of 27 that leave whole, which misses. Another 5 of its slowest cases hadn't ended. No rate was checked for a precursor of Mo, Ru or Hf, on a native oxide, or for any precursor on a layer. The Si₃N₄ slab isn't in its lowest form. The values here count from the slab as it was prepared, unless they say otherwise.", "definitions": "Energies are electronic ones, in eV, with no zero-point term. A binding energy, a top and a reaction energy count from the surface and the molecule apart, and are negative where they lie lower. A reaction's top is its highest saddle, or what stands in for one, and its products may lie higher still. Its barrier is that top above the whole molecule's bound state, as it's given. No barrier was searched between that state and the gas or a path's start, so the desorption barrier is taken as the binding's size. A reaction's values are those of the site where its path was followed, and its product may lie lower at another. A table of the fastest reaction's rates takes each method's own fastest at each temperature. A star marks what is bound to the surface, and ·H a molecule or ligand that has taken up a hydrogen.", "rates": {"about": "Rates are by transition-state theory, from each named method's energies on r²SCAN+rVV10's structures, with a value for each temperature. The spread is the range of the methods' logarithms. rev-vdW-DF2 and optB88-vdW are close kin, so their agreement shows little. Gases are ideal, with their translation, rigid rotation, symmetry number and spin. Calculated vibrations are r²SCAN+rVV10's harmonic ones, of the whole molecule and of the surface's light atoms that it engages. A small imaginary one counts as real, and any under 50 cm⁻¹ is raised to that. Estimated vibrations come from a rule of ours, which turns a gas's rigid motions into soft vibrations and is fitted to calculated ones, so their prefactors are only typical ones. On 919 calculated states, most of them outside that fit, it misses the free energy's thermal part by 12% on average (about 13-fold in a rate at 280 °C), and by far more with bulky ligands, so it's shifted to match a like calculated state where there is one. Where H₂ meets a precursor's fragment, the estimate for a top or an added product is instead the median of the like calculated ones, which misses those by 7% on average. Every site is taken to cover 0.2 nm², to match the calculated one, to ignore its neighbours and to trap each molecule that strikes it while it's empty. Desorption follows from that by detailed balance. “At once” marks a constant over kT/h, about 10¹³ s⁻¹, where this theory fails and no spread is given. A reaction's rate is how fast an unreacted site is converted for good, if that were its only reaction. A product can fall back until its by-product leaves, or until a further step uses it up, which is assumed to take a second. Only the time that a site spends unreacted is counted, so a rate can exceed that step's. An H atom that splits off an arriving molecule on a metal is assumed not to return. The rate includes the wait for a molecule, so it can't exceed the collisions, and methods that all reach that limit may still differ on the barrier. Tunnelling, other conformers and a weakly bound molecule's free gliding are left out, so the spread isn't the whole error. These are single steps on an ideal face, and not rates of growth.", "celsius": [150, 250, 350], "pressures_Pa": {"precursor": 10, "co-reactant": 100}}, "surfaces": {"Co(0001)": {"is": "bare Co(0001)", "work_function_eV": {"r²SCAN+rVV10": 5.1}}, "Si₃N₄": {"is": "amorphous Si₃N₄ with 4.3 NH₂ and 4.3 NH per nm²", "note": "This is one patch of 1.2 nm² of one glass, whose sites differ from each other and from other patches'. Its top has tetrahedra that share an edge, which may be unusually reactive.", "slab's_band_edges_from_the_vacuum_eV": {"r²SCAN+rVV10": {"highest_filled": -4.53, "lowest_empty": -0.76}, "HSE06-D3(BJ)": {"highest_filled": -5.15, "lowest_empty": -0.75}}}}, "precursor_on_the_clean_surfaces": {"Co(0001)": {"cell": "1.47 nm², 112 atoms before the gas, 3×3 k-points and 540 eV", "whole_molecule": {"held_by": "6 bonds between its O and the face's Co and 1 bond between its Mo and the face's Co", "shortest_distances_Å": {"its O to the face's Co": 1.91, "its Mo to the face's Co": 2.81}, "its_most_stretched_bond": "Mo–O, by 17%", "bader_charge_of_the_bound_molecule_e": -1.35, "binding_energy_eV": {"r²SCAN+rVV10": -3.43, "rev-vdW-DF2": -2.37, "optB88-vdW": -2.57, "spread": "1.06 eV (31%)"}, "vibrations": "calculated", "desorption": {"log10_prefactor_per_second_at_250_C": 19.8, "log10_rate_constant_per_second": {"r²SCAN+rVV10": [-20.6, -12.9, -7.7], "rev-vdW-DF2": [-8.0, -2.7, 0.9], "optB88-vdW": [-10.3, -4.5, -0.7], "spread": [12.6, 10.2, 8.6]}}}, "fastest_reaction_by_r²SCAN+rVV10_at_250_C": {"equation": "MoO₂(acac)₂ → C₁₀H₁₃MoO₆* + H*, by C–H scission", "doubts": ["Some of these results are doubtful; see the notes after them."], "sort": "scission of one of its C–H bonds", "lengths_at_its_top_Å": {"C–H, parting": 1.75}, "bader_charge_of_the_gas's_atoms_at_its_end_e": -2.53, "vibrations": "calculated", "log10_prefactor_per_second_at_250_C": 11.3, "notes_on_the_results": {"doubts": ["By r²SCAN+rVV10 at 250 °C its H could return within a second, so its rate holds only if that H is carried off.", "Its reaction energy is that of a lower form of the product, to which no way was calculated."]}}, "other_reactions": [{"equation": "MoO₂(acac)₂ → MoO₂(acac)* + acac*", "doubts": ["Some of these results are doubtful; see the notes after them."], "notes_on_the_results": {"doubts": ["No path was found.", "On its path the molecule comes near its periodic image, so the values include that contact.", "Its reaction energy is that of a lower form of the product, to which no way was calculated."]}}, {"equation": "MoO₂(acac)₂ → MoO(acac)₂* + O*", "doubts": ["Some of these results are doubtful; see the notes after them."], "notes_on_the_results": {"doubts": ["Its top is a constrained structure, and no saddle."]}}]}, "Si₃N₄": {"cell": "2.33 nm², 210 atoms before the gas, 1×1 k-points and 540 eV", "doubts": ["Some of these results are doubtful; see the notes after them."], "whole_molecule": {"held_by": "1 hydrogen bond between its O and the face's H", "shortest_distances_Å": {"its O to the face's H": 2.16}, "bader_charge_of_the_bound_molecule_e": -0.04, "binding_energy_eV": {"r²SCAN+rVV10": -1.21, "rev-vdW-DF2": -1.01, "optB88-vdW": -1.36, "HSE06-D3(BJ)": -1.36, "spread": "0.35 eV (29%)"}, "vibrations": "calculated", "desorption": {"log10_prefactor_per_second_at_250_C": 19.5, "log10_rate_constant_per_second": {"r²SCAN+rVV10": [6.3, 8.9, 10.6], "rev-vdW-DF2": [8.6, 10.7, 12.1], "optB88-vdW": [4.5, 7.4, 9.3], "HSE06-D3(BJ)": [4.5, 7.4, 9.3], "spread": [4.1, 3.3, 2.8]}}}, "fastest_reaction_by_r²SCAN+rVV10_at_250_C": {"equation": "N–H* + MoO₂(acac)₂ → N–MoO₂(acac)* + Hacac", "doubts": ["Some of these results are doubtful; see the notes after them."], "sort": "exchange of its acac with the face's N–H", "lengths_at_its_top_Å": {"N–H, parting": 1.5, "H–O, forming": 1.1, "Mo–N, forming": 2.06}, "reaction_energy_with_the_by_product_in_the_gas_eV": {"r²SCAN+rVV10": -0.03, "rev-vdW-DF2": -0.05, "optB88-vdW": -0.16, "HSE06-D3(BJ)": -0.38, "ωB97M-V": -0.02, "spread": "0.36 eV"}, "the_same_with_the_product_settled_to_a_lower_form_which_the_rates_do_not_use_eV": {"r²SCAN+rVV10": -0.21, "rev-vdW-DF2": -0.21, "optB88-vdW": -0.33, "HSE06-D3(BJ)": -0.59, "ωB97M-V": -0.25, "spread": "0.38 eV (181%)"}, "desorption_barrier_of_the_by_product_eV": {"r²SCAN+rVV10": 0.81, "rev-vdW-DF2": 0.62, "optB88-vdW": 0.84, "HSE06-D3(BJ)": 0.69, "ωB97M-V": 0.86, "spread": "0.24 eV (30%)"}, "vibrations": "calculated", "log10_prefactor_per_second_at_250_C": 12.6, "notes_on_the_results": {"doubts": ["Another proposed path, which might be lower, came to nothing in DFT."]}}, "other_reactions": [{"equation": "N–H* + MoO₂(acac)₂ → N–MoO(OH)(acac)₂*", "doubts": ["Some of these results are doubtful; see the notes after them."], "notes_on_the_results": {"doubts": ["At 250 °C its product mostly falls back.", "Its reaction energy is that of a lower form of the product, to which no way was calculated."]}}], "notes_on_the_results": {"doubts": ["D3's coefficients for Mo switch near these structures, by a step of about 0.13 eV for each such atom, so HSE06-D3(BJ)'s values are less sure."]}}}, "co_reactant_on_the_clean_surface": {"Co(0001)": {"cell": "0.84 nm², 64 atoms before the gas, 3×3 k-points and 510 eV", "whole_molecule": {"held_by": "2 bonds between its H and the face's Co", "shortest_distances_Å": {"its H to the face's Co": 1.62}, "its_most_stretched_bond": "H–H, by 18%", "bader_charge_of_the_bound_molecule_e": -0.08, "binding_energy_eV": {"r²SCAN+rVV10": -0.34, "rev-vdW-DF2": -0.27, "optB88-vdW": -0.21, "spread": "0.13 eV (38%)"}, "vibrations": "calculated", "desorption": {"log10_prefactor_per_second_at_250_C": 14.1, "log10_rate_constant_per_second": {"r²SCAN+rVV10": [10.8, 11.4, 11.9], "rev-vdW-DF2": [11.6, 12.1, 12.4], "optB88-vdW": [12.4, 12.7, 12.9], "spread": [1.6, 1.3, 1.0]}}}, "fastest_reaction_by_r²SCAN+rVV10_at_250_C": {"equation": "H₂ → H* + H*", "doubts": ["Some of these results are doubtful; see the notes after them."], "sort": "scission of its H–H bond", "lengths_at_its_top_Å": {"H–H, parting": 1.14}, "bader_charge_of_the_gas's_atoms_at_its_end_e": -0.71, "barrier_eV": {"r²SCAN+rVV10": 0.06, "rev-vdW-DF2": 0.06, "optB88-vdW": 0.09, "spread": "0.03 eV"}, "top_eV": {"r²SCAN+rVV10": -0.27, "rev-vdW-DF2": -0.21, "optB88-vdW": -0.11, "spread": "0.16 eV (59%)"}, "reaction_energy_eV": {"r²SCAN+rVV10": -1.28, "rev-vdW-DF2": -0.98, "optB88-vdW": -0.89, "spread": "0.39 eV (30%)"}, "vibrations": "calculated", "notes_on_the_results": {"doubts": ["By r²SCAN+rVV10 at 250 °C its H could return within a second, so its rate holds only if that H is carried off."]}}, "log10_rate_of_the_fastest_reaction_per_site_per_second": {"r²SCAN+rVV10": [6.3, 6.2, 6.2], "rev-vdW-DF2": [6.2, 6.2, 6.1], "optB88-vdW": [6.1, 6.0, 5.9], "spread": [0.2, 0.2, 0.3]}}}, "co_reactant_on_what_the_precursor_leaves_at_250_C": {"Si₃N₄": {"the_fragment": "It's the product of N–H* + MoO₂(acac)₂ → N–MoO₂(acac)* + Hacac. The fragment is taken as given. By r²SCAN+rVV10 at 250 °C and 10 Pa it forms at 10^1.9 s⁻¹ for each site. That first reaction has doubts of its own. An atom that is called the face's may be the fragment's.", "cell": "2.33 nm², 226 atoms before the gas, 1×1 k-points and 540 eV", "whole_molecule": {"held_by": "no bond or hydrogen bond, going by distances", "shortest_distances_Å": {"its H to the face's N": 2.73}, "bader_charge_of_the_bound_molecule_e": -0.01, "binding_energy_eV": {"r²SCAN+rVV10": -0.07, "rev-vdW-DF2": -0.06, "optB88-vdW": -0.09, "HSE06-D3(BJ)": -0.08, "ωB97M-V": -0.08, "spread": "0.03 eV"}, "vibrations": "calculated", "desorption": {"log10_rate_constant_per_second": {"r²SCAN+rVV10": ["at once", "at once", "at once"], "rev-vdW-DF2": ["at once", "at once", "at once"], "optB88-vdW": ["at once", "at once", "at once"], "HSE06-D3(BJ)": ["at once", "at once", "at once"], "ωB97M-V": ["at once", "at once", "at once"]}}}, "fastest_reaction_by_r²SCAN+rVV10_at_250_C": {"equation": "MoO₂(acac)* + H₂ → MoHO₂* + Hacac", "sort": "transfer of its hydrogen to the fragment's acac", "lengths_at_its_top_Å": {"H–H, parting": 0.94, "H–O, forming": 1.29, "Mo–H, forming": 1.92}, "barrier_eV": {"r²SCAN+rVV10": 1.35, "rev-vdW-DF2": 1.3, "optB88-vdW": 1.36, "HSE06-D3(BJ)": 1.35, "ωB97M-V": 1.52, "spread": "0.22 eV (16%)"}, "top_eV": {"r²SCAN+rVV10": 1.28, "rev-vdW-DF2": 1.24, "optB88-vdW": 1.28, "HSE06-D3(BJ)": 1.27, "ωB97M-V": 1.44, "spread": "0.20 eV (16%)"}, "reaction_energy_with_the_by_product_in_the_gas_eV": {"r²SCAN+rVV10": 1.28, "rev-vdW-DF2": 1.13, "optB88-vdW": 1.38, "HSE06-D3(BJ)": 1.12, "ωB97M-V": 1.2, "spread": "0.26 eV (20%)"}, "desorption_barrier_of_the_by_product_eV": {"r²SCAN+rVV10": 0.21, "rev-vdW-DF2": 0.07, "optB88-vdW": 0.29, "HSE06-D3(BJ)": 0.15, "ωB97M-V": 0.17, "spread": "0.22 eV (105%)"}, "vibrations": "calculated", "log10_prefactor_per_second_at_250_C": 10.8}, "log10_rate_of_the_fastest_reaction_per_site_per_second": {"r²SCAN+rVV10": [-12.2, -9.2, -7.2], "rev-vdW-DF2": [-11.8, -8.9, -6.9], "optB88-vdW": [-12.2, -9.2, -7.2], "HSE06-D3(BJ)": [-12.1, -9.1, -7.1], "ωB97M-V": [-14.2, -10.8, -8.5], "spread": [2.4, 1.9, 1.6]}, "other_reactions": [{"equation": "MoO₂(acac)* + H₂ → MoHO(OH)(acac)*", "r²SCAN+rVV10": {"top_eV": 1.42, "reaction_energy_eV": 0.31}, "notes_on_the_results": {"doubts": ["At 250 °C its product mostly falls back."]}}]}}, "comparison": {"about": "These are calculated steps on ideal slabs, and no forecast of whether or where a film grows, even where the methods agree. A rule that we built on such steps called 22 of 50 published cases of selective deposition rightly (44%), where always saying “no selectivity” gets 25. What follows comes from the same states as the rates above. The precursor's uptake is how often an empty site gains it for at least a second. Where the bound molecule stays that long, every collision is assumed to count, less any that a calculated saddle before that state turns back. Otherwise it's the collisions times the chance of its likeliest reaction that leaves its central atom there. It has a range where a product can fall back or carry that atom off, or where the whole molecule, if it ignored its neighbours, would fill most sites but leaves within a second, as the further step that uses that state up takes a second or no time. Where r²SCAN+rVV10 has a by-product leave within that second, its calculated exit is the further step, and gives no range.", "log10_of_the_precursor's_uptake_on_Co(0001)_over_that_on_Si₃N₄": {"r²SCAN+rVV10": [1.2, 2.2, 3.0], "rev-vdW-DF2": [3.0, 3.8, 4.2], "optB88-vdW": [0.1, 0.8, 1.7], "spread": [2.9, 3.0, 2.5]}, "at_250_C": "By r²SCAN+rVV10, on Co(0001) the precursor binds by 3.4 eV and stays, and is assumed to be taken up at every collision, which is an upper limit, as any barrier on its way in is left out. On Si₃N₄ the precursor is taken up by reacting (N–H* + MoO₂(acac)₂ → N–MoO₂(acac)* + Hacac), at about 10^2 s⁻¹. On Si₃N₄ that reaction may have an easier way than the one that is given, so the rate may be too low. Its calculated uptake is at least tenfold faster on Co(0001) by r²SCAN+rVV10 and rev-vdW-DF2, but within tenfold on the two by optB88-vdW. It's over 1 s⁻¹ on both by all 3 methods."}, "run_times": {"about": "Measured hours of all the calculations that this pair draws on, most of which other records share. A card is a GPU.", "programs": ["dft", "dft", "PET-MAD-S 1.6.0", "PET-OMat-S 1.0.0", "dft-python", "simple-dftd3 1.7"], "r²SCAN+rVV10": {"core_hours": 5670.02}, "rev-vdW-DF2": {"core_hours": 113.23}, "optB88-vdW": {"core_hours": 114.08}, "HSE06-D3(BJ)": {"core_hours": 60.22, "card_hours": 0.01}, "ωB97M-V": {"core_hours": 353.61, "card_hours": 0.01}, "searches, and other runs": {"core_hours": 746.37, "card_hours": 0.25}}}